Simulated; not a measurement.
{"what": "Modifying a surface, as before an etch: added HF, on bare monoclinic HfO₂(-111)", "coverage": "4 HF molecules in the cell, which is 3.1 per nm², or 4/3 for each (1×1) cell of the unreconstructed face", "series": "The coverage changes, through 1, 2, 4, 7, 9 and 14 in the cell.", "method": "Plane-wave PAW DFT in our DFT code, with a smooth cutoff centred on 570 eV, a Γ-centred 2×2 mesh, a dipole correction, and Gaussian smearing of 0.02 eV, extrapolated to zero. Slabs and gases were relaxed in r²SCAN+rVV10. RPBE, rev-vdW-DF2 and HSE06 are single points on the r²SCAN+rVV10 structures and lattice, and of those only rev-vdW-DF2 has dispersion. The cell keeps the untreated lattice, so a modified layer can be strained. Energies have no zero-point, thermal or spin–orbit terms, and none is a barrier. Each slab's energy had a search for lower electronic states, spin-polarised ones included (a lighter one in HSE06). Each gas is the lowest of a few shapes, in each functional's own lowest spin, which needn't be the measured ground state.", "starting_surface": "Hf₃₆O₇₂, over 131.0 Å². The slab was cut from the bulk crystal, with 3 trilayers, of which the lowest is held. Its back is bare and relaxed.", "search": "Basin hopping with short anneals, on the learned potentials PET-MAD-XS and PET-MAD-S (1.6), which have no spin, tried 7,000 structures, with the added atoms on the surface, in its bonds and beneath it. From the lowest, 400 more were tried on another learned potential. The lowest structures on like materials, at a lower coverage (repeated at other sites), at a neighbouring coverage (after a further search) and with other added elements were also tried here, first on a learned potential. The surface's own atoms could move, but none was added or lost. A structure didn't count if a molecule had come off (but for a hydride that hydrogen bonds hold), if two like added atoms had bonded, if one lay among the held atoms, or if it stood over 6 Å above the starting top. DFT calculated 20 of them and relaxed 18, with PET-MAD-S choosing the optimiser's steps. The lowest in this cell needn't be the real surface's form, nor one that it can reach.", "known_errors": "This surface's values haven't been checked against measurements. On elemental metals, r²SCAN+rVV10 overbound 14 measured adatoms by a mean 12% of their bonds (0.41 eV), and RPBE erred by 5%. Against nine measured enthalpies of reactions among main-group gases, the bare electronic energies were off by a mean 2% (0.16 eV) in r²SCAN+rVV10, 8% in RPBE, 5% in rev-vdW-DF2 and 2% in HSE06. Against four of tungsten's fluorides, which also lack spin–orbit coupling, r²SCAN+rVV10 overbound by a mean 7% (0.9 eV). Removal energies haven't been checked against measurements, and aren't etch rates. They can jump by several eV between coverages, with how well the hole heals. Of about 1,600 whose remaining atoms another calculation also reached, a fifth were over 10% lower with the rest in its lowest known form. RPBE's removal energies can be far below the others'. In one test each on Si, TiN and HfO₂, relaxing the slabs in RPBE at its own volume raised them by 1, 5 and 19% (up to 0.65 eV), which closed under a fifth of that difference. A second search, twice as hard and from another seed, ended over 0.05 eV a cell above or below the first in 3 of 78 plain overlayers, and in 33 of 76 rebuilt layers. Those 33 differed by a median 3% of the mean reaction energy (0.04 eV), and four by over 10%. On the same structures and one k-point, VASP differed from our DFT code by a mean 0.7% in both 173 reaction energies (0.01 eV) and 100 removal energies (0.03 eV). Lower structures can still have been missed. A rebuilt layer's shift of levels depends on the structure that its search ended in, which all the methods share. In 76 such layers a second search moved it by a mean 22% (0.24 eV) in r²SCAN+rVV10, and by up to 2 eV, with a change of sign. It moved 78 plain overlayers' shifts by a mean 4%, and seven of those by 0.05 to 0.5 eV.", "lowest_structure_in_r²SCAN+rVV10": "Back bonds broken in the cell: 1. Added atoms that lie beneath a neighbour, other than H on N, O or a halogen: 0. Still whole: 0 of the 4 HF. A structure with no broken back bond, and no added atom beneath a neighbour, is within 0.01 eV for each added atom, which is too near to rank.", "reaction_energies_eV (negative is downhill)": [{"reaction": "HF(g) → HF(surface, split or whole)", "mean_from_the_starting_surface": {"r²SCAN+rVV10": -2.11, "RPBE": -1.4, "rev-vdW-DF2": -1.84, "HSE06": -1.84}, "methods_on_its_sign": "they agree", "mean_from_2_to_4_in_the_cell": {"r²SCAN+rVV10": -2.0, "RPBE": -1.36, "rev-vdW-DF2": -1.75, "HSE06": -1.79}}], "taking_off_an_atom": {"about": "The energy to take one atom of the surface into the gas, alone or with ligands from within 5 Å. PET-MAD-S ranked up to 12 unlike atoms that have enough within that reach, mostly with only their own and the nearest others, and DFT relaxed what the easiest of those left behind. That had no further search, so each value is an upper bound on its reaction's energy in this cell. A lone atom was taken from a modified site. Bonds and moves are net changes, since a like atom can drop into the hole. Only these products were tried.", "from_this_surface": [{"leaves_as": "H₂O(g)", "its_unpaired_electrons_in_r²SCAN+rVV10": 0, "energy_eV": {"r²SCAN+rVV10": 1.64, "RPBE": 0.83, "rev-vdW-DF2": 1.38, "HSE06": 1.42}, "methods_on_the_sign": "they agree", "bonds_cut": {"Hf–O": 2, "O–H": 1}, "net_bonds_gained_by_the_rest": {"Hf–F": 1, "Hf–O": 1}, "its_ligands": "It had 1 of its 2 ligands, and took 1 from other atoms.", "atoms_tried": 12, "largest_move_of_the_rest_Å": 2.53}]}, "the_modified_layer": {"about": "All in r²SCAN+rVV10, as means over each group. For the surface's own atoms, two numbers are the values before and after the modification. Bonds are judged by distance. A back bond joins two of the starting surface's atoms, other than H and terminal groups, and counts as broken once it's 25% longer or another atom has gone into it. ICOHP (more negative for a stronger covalent bond, and not a bond energy) and the bond order ICOBI come from our DFT code's own, still provisional projection, and compare only between bonds of the same elements. Bader's charges are left out where their basins are in doubt. Löwdin's depend on the projection, and show only trends.", "added_atoms": [{"atoms": "4 F, bonded to 1 Hf", "height_over_those_Å": 1.83, "Bader_charge_e": -0.75, "Löwdin_charge_e": -0.48, "F–Hf": {"length_Å": 1.965, "range_Å": [1.93, 2.01], "ICOHP_eV": -6.2, "ICOBI": 0.7}}, {"atoms": "4 H, bonded to 1 O", "height_over_those_Å": 0.65, "Bader_charge_e": 0.63, "Löwdin_charge_e": 0.42, "H–O": {"length_Å": 0.971, "ICOHP_eV": -9.26, "ICOBI": 0.75}}], "lowest_and_highest_added_atom_over_the_starting_top_Å": [0.47, 1.12], "mean_distance_to_the_nearest_like_added_atom_Å": {"H": 3.82, "F": 3.99}, "the_surface's_atoms": [{"atoms": "4 Hf, bonded to 1 F of the added atoms", "rise_Å": 0.13, "Bader_charge_e": [2.69, 2.74], "change_of_Löwdin_charge_e": 0.02, "back_bonds_an_atom": {"before": 6.0, "kept": 5.8, "broken": 0.2}, "kept_back_bonds": {"to": "O", "length_Å": [2.111, 2.149], "ICOHP_eV": [-4.84, -4.33], "ICOBI": [0.606, 0.512]}}, {"atoms": "4 O, bonded to 1 H of the added atoms", "rise_Å": 0.18, "Bader_charge_e": [-1.28, -1.31], "change_of_Löwdin_charge_e": -0.02, "back_bonds_an_atom": {"before": 2.2, "kept": 2.0, "broken": 0.2}, "kept_back_bonds": {"to": "Hf", "length_Å": [2.021, 2.149], "ICOHP_eV": [-6.37, -4.44], "ICOBI": [0.859, 0.531]}}], "broken_back_bonds_in_the_cell": 1}, "levels_eV": {"about": "The edges are the highest filled and lowest empty levels on the mesh, from the vacuum over the top face. The whole slab's are often states of its untreated back. They are a thin slab's, which may be surface states, and aren't the bulk's ionisation energy or electron affinity.", "edges": {"r²SCAN+rVV10": {"before": {"whole_slab": [-6.84, -2.36]}, "after": {"whole_slab": [-7.22, -2.76]}}, "HSE06": {"before": {"whole_slab": [-7.53, -1.91]}, "after": {"whole_slab": [-7.97, -2.37]}}}, "rise_of_the_vacuum_level_over_the_held_atoms'_potential": {"r²SCAN+rVV10": 0.37, "RPBE": 0.38, "rev-vdW-DF2": 0.32, "HSE06": 0.43}}, "other_structures": {"others_that_r²SCAN+rVV10_relaxed_to_within_0.01_to_0.2_eV_a_cell": 6, "some_with_other_sites_or_bonds (which needn't be the next lowest)": [{"r²SCAN+rVV10_energy_above_this_one_eV_a_cell": 0.06, "added_atoms": "4 F bonded to 1 Hf; 4 H bonded to 1 O. Broken bonds of the surface's own: 0."}]}, "structure": {"about": "Relaxed in r²SCAN+rVV10, in Cartesian Å, and without its 62 deepest atoms.", "cell": [[11.87, 0.0, 0.0], [-4.945, 11.033, 0.0], [0.0, 0.0, 28.0]], "added": ["F 4.56 7.09 11.89", "H 6.77 5.99 11.73", "H 0.65 9.21 11.53", "F -1.15 7.53 11.46", "F 1.82 5.14 11.38", "H -1.82 8.96 11.31", "H 0.95 3.34 11.30", "F 7.81 2.90 11.25"], "others": ["O 0.86 9.89 10.87", "O 0.44 2.65 10.85", "O 6.78 6.24 10.80", "O -2.11 9.72 10.74", "O 9.53 5.18 10.28", "O 3.24 1.73 10.27", "O 3.86 9.11 10.26", "O 9.66 1.51 10.12", "Hf 4.98 7.21 10.02", "O 4.10 5.22 9.96", "O 6.34 8.85 9.93", "O 5.68 1.48 9.87", "Hf -0.62 11.00 9.82", "Hf -1.29 3.39 9.82", "Hf -1.04 6.65 9.66", "O 0.90 7.42 9.62", "Hf 5.11 10.60 9.59", "O 0.22 0.17 9.59", "Hf 4.49 3.28 9.52", "O 0.04 4.97 9.51", "Hf 2.05 5.62 9.50", "Hf 7.62 2.03 9.49", "Hf -3.70 9.40 9.37", "Hf 2.10 9.06 9.23", "O 6.45 3.83 9.23", "Hf 7.74 5.36 9.21", "Hf 1.48 1.74 9.18", "O -2.97 7.47 8.98", "O 7.98 0.03 8.86", "O 2.41 3.67 8.80", "O 3.23 7.26 8.69", "O 8.86 3.50 8.58", "O -2.35 10.94 8.58", "O 6.15 6.49 8.35", "O 0.36 10.05 8.34", "O -0.27 2.59 8.29", "O 5.16 10.25 7.64", "O -1.07 6.59 7.59", "O 4.45 2.83 7.59", "O -4.00 9.28 7.31", "O 7.22 1.91 7.25", "O 1.64 5.61 7.24", "O 2.41 9.17 7.10", "O 8.10 5.52 7.08", "O 1.77 1.83 7.03", "Hf -2.79 7.45 6.78"]}, "run_times": ["r²SCAN+rVV10 relaxation of the starting surface in our DFT code, with other functionals' single points (108 atoms): 774 s on 16 vCPUs (AMD EPYC).", "r²SCAN+rVV10 relaxations of a gas in our DFT code, with other functionals' single points, 2 runs (2 to 3 atoms): 800 to 1,851 s each on 8 vCPUs (AMD EPYC).", "relaxations with the treatment undone, on the learned potential PET-MAD-S (1.6): 40 s on 16 vCPUs (AMD EPYC 9755).", "HSE06 single points in our DFT code, from r²SCAN+rVV10's states, 2 runs (108 to 116 atoms): 64 to 96 s each on one H200.", "basin hopping on the learned potentials PET-MAD-XS and PET-MAD-S (1.6), 3 runs (116 atoms): 2,218 to 2,846 s each on 16 vCPUs (AMD EPYC).", "random changes to structures, with no calculation, 2 runs: 11 to 12 s each on 4 vCPUs (AMD EPYC).", "relaxations with a learned potential, and not DFT, 6 runs (116 atoms): 1 to 34 s each on one shared H100.", "r²SCAN+rVV10 relaxations of a coverage's candidates in our DFT code, with other functionals' single points (116 atoms): 3,777 s on 16 vCPUs (AMD EPYC).", "r²SCAN+rVV10 relaxations of the surfaces that products leave behind, in our DFT code, with other functionals' single points (113 atoms): 743 s on 16 vCPUs (AMD EPYC)."]}